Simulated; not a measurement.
{"formula": "CaPt4Au8", "space_group": "I4/mmm", "property": "Mössbauer parameters", "of": {"nucleus": "197Au"}, "method": {"name": "r²SCAN", "program": "dft", "known_error": "Those of linear gold(I) were 11 to 38% too small, and those of square-planar gold(III) up to 1.9 mm/s off, most of all where the measured one is near zero."}, "notes": ["Spin–orbit coupling is left out, which can move the gradients at and beside Pt and Au. In our tests it moved some heavy elements' by next to nothing, and Bi's in Bi₂Se₃ by over half."], "structure": {"cell": {"a": 9.274, "c": 5.563}, "sites": [["Ca", "2a", 0, 0, 0], ["Pt", "8f", 0.25, 0.25, 0.25], ["Au", "8i", 0.3303, 0, 0], ["Au", "8j", 0.2786, 0.5, 0]], "relaxed_in": "r²SCAN", "starting_structure": "a calculated one from the Alexandria database"}, "values": {"sites": {"Au1": {"isomer_shift_mm_per_s": null, "quadrupole_splitting_mm_per_s": 2.29, "Vzz_1e21_V_per_m2": 19.6, "asymmetry": 0.8, "Vzz_axis": "at right angles to c (towards a neighbouring Ca)"}, "Au2": {"isomer_shift_mm_per_s": null, "quadrupole_splitting_mm_per_s": -2.51, "Vzz_1e21_V_per_m2": -23.1, "asymmetry": 0.38, "Vzz_axis": "at right angles to c"}}}, "ground_state": {"method": "r²SCAN", "program": "dft", "energy_above_hull_meV_per_atom": 45, "magnetic_order": "none"}, "notes_on_the_results": {"notes": ["The parameters are for atoms at rest. Velocities are for the γ ray of 77.3 keV. The splitting has the sign of eQVzz, for the ground level's tabulated quadrupole moment Q of +547 mb (Stone, IAEA, INDC(NDS)-0833, 2021). A site's number counts its element's sites in the structure's order.", "At Au1 the isomer shift comes out as +0.23 mm/s.", "At Au2 the isomer shift comes out as +0.99 mm/s.", "By Löwdin's projections in the DFT code, Au1's d orbitals hold 9.75 electrons, and dxy + dx²−y² − (dxz + dyz)/2 − dz² is −0.04, with z along the axis of Vzz; Au2's d orbitals hold 9.71 electrons, and dxy + dx²−y² − (dxz + dyz)/2 − dz² is +0.07, with z along the axis of Vzz. These counts move charge from anions to cations, so they compare only between sites with like neighbours, and to about 0.03 electron. A positive imbalance makes Vzz more positive, but uneven p orbitals, which aren't counted, often outweigh it.", "The isomer shift is against a source in Pt, from the density at the nucleus by a straight line that is fitted to the measured shifts of 12 sites. It misses those by nearly a fifth of their range, so the shift isn't given as a value."]}, "run_times": {"this_property": ["r²SCAN single point with electric field gradients (13 atoms, 768 k-points): 45 s on 4 vCPUs (Intel Xeon).", "r²SCAN single point with electric field gradients on a coarser k-mesh as a check (13 atoms, 360 k-points): 37 s on 4 vCPUs (Intel Xeon).", "r²SCAN single point (13 atoms, 360 k-points): 60 s on 4 vCPUs (Intel Xeon).", "Together these used 9.5 vCPU-minutes."]}}